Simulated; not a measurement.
{"formula": "YZr2InN", "space_group": "P4/mmm", "property": "optical response and colour of a metal", "method": {"name": "r²SCAN", "program": "dft", "known_error": "In our tests on 21 metals, its reflectance near 633 nm missed the measured one by 4 percentage points in the median, but by 19 to 28 in copper, TiN and AuAl₂, and in an earlier test by 38 in VN."}, "notes": ["The spectrum is that of independent particles, without local fields or spin–orbit coupling. The free electrons' damping isn't calculated, but taken as 0.1 eV. The transitions between bands are smeared by 0.1 eV, and their lifetimes, which would smooth peaks and dips, are left out.", "A reflectance is a flat surface's at normal incidence, and the colour is that of its mirror reflection in daylight. They and ε are means over polarisations. The film is free-standing and has that mean ε, and the sunlight is AM1.5G. The sphere is far smaller than the wavelength, and a value for a range is a mean over photon energy.", "The lowest plasmon is taken as the first energy at which ε₁ rises through zero with an ε₂ under 2, or under 5 if that zero is sharp. The strongest peak of energy loss can lie far higher. Over 8 eV ε₁ often grazes zero, so the plasmon can be many eV wide, and another zero could have counted. Its energy hasn't been tested against measurement."], "values": {"unscreened_plasma_energy_of_free_electrons_eV": 3.52, "least_unscreened_plasma_energy_over_polarisations_eV": 3.34, "polarisation_of_plasmon_and_onset": "along c", "lowest_plasmon_eV": 8.89, "interband_onset_eV": null, "reflectance_percent": {"450 nm": 57, "550 nm": 56, "633 nm": 50, "650 nm": 50}, "permittivity_at_633_nm": {"ε1": 9.6, "ε2": 20}, "interband_ε2": {"0.5 eV": 26, "0.75 eV": 20, "1 eV": 19, "1.25 eV": 18, "1.5 eV": 16, "2 eV": 21, "3 eV": 14, "5 eV": 7.0}, "colour_CIELAB": {"L*": 79, "a*": -3, "b*": -2, "C*": 3}, "sunlight_absorbed_by_an_opaque_piece_percent": 48, "daylight_through_a_10_nm_film_percent": 18, "width_of_hyperbolic_range_eV": 0.0, "absorption_of_a_small_sphere_in_water_um2_per_um3": {"400 to 700 nm": 13, "700 to 1350 nm": 5.1}, "mean_interband_ε2_from_800_to_2500_nm": 19}, "structure": {"cell": {"a": 4.508, "c": 4.803}, "sites": [["Y", "1a", 0, 0, 0], ["Zr", "2e", 0, 0.5, 0.5], ["In", "1c", 0.5, 0.5, 0], ["N", "1b", 0, 0, 0.5]], "relaxed_in": "r²SCAN", "starting_structure": "a calculated one from the Alexandria database"}, "ground_state": {"method": "r²SCAN", "program": "dft", "energy_above_hull_meV_per_atom": 99, "magnetic_order": "none"}, "notes_on_the_results": {"notes": ["The free electrons' plasma energy is 3.52 eV (3.3 across c and 3.9 along c). The plasmon is given for light polarised along c, where the crystal conducts best. That polarisation's ε₁ first rises through zero at 0.96 eV, but with an ε₂ of 11 that is too damped to count as a plasmon. The lowest zero that is sharp, or has little loss, is the plasmon at 8.89 eV.", "Up to 8 eV, the mean ε₂ of the transitions between bands has local peaks of 26 at 2.2 eV and 7.2 at 6.2 eV. For light polarised along c, the ε₂ of the transitions between bands is already over 1 at 0.3 eV, the lowest energy that is looked at, so no onset is given. A clear window, in which it stays under 1 just above the plasmon, is looked for only where the plasmon lies under 5 eV.", "At 633 nm, depending on the polarisation, it reflects 51% across c and 48% along c, a contrast of 2 points by the unrounded values.", "The absorption of a small sphere of it in water has no strong, clear peak between 0.5 and 5 eV, but rises to 65 μm² per μm³ by 5 eV. The sphere's plasmon needs ε₁ near −3.5 and a small ε₂.", "From 5.41 eV to 6.25 eV, ε₁ is negative for one polarisation and positive for another, and that is the widest of several such stretches. But to count as hyperbolic it has to be larger in size than ε₂ in both, and no such range is 0.05 eV wide. Within that stretch it comes nearest at 5.80 eV, where ε is 2.2 + 6.2i across c and −1.9 + 4.9i along c."]}, "run_times": {"this_property": ["r²SCAN single point with independent-particle optics (5 atoms, 588 k-points, 294-point k-mesh for the optics, 72 bands, k·p interpolation between the k-points): 29 s on 4 vCPUs (AMD EPYC)."]}}